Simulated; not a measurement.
{"formula": "Na2Cu2PuS4", "space_group": "C2/m", "property": "electric field gradients and quadrupole couplings", "method": {"name": "r²SCAN", "program": "dft", "known_error": "In our tests on 74 crystals, none a known magnet or with a U, 83 quadrupole couplings lay typically 10% from the measured ones, but small ones can be far off, and in four salts with nearly degenerate d orbitals Fe's Mössbauer splittings were mostly 1.6 to 3 times too large."}, "notes": ["The gradients are for atoms at rest. Vzz is the tensor's principal value of largest size. A coupling is the size of eQVzz/h, for the isotope's tabulated quadrupole moment Q (Stone, IAEA, INDC(NDS)-0833, 2021). A site's number counts its element's sites in the structure's order.", "Spin–orbit coupling is left out, which can move the gradients at and beside Pu. In our tests it moved some heavy elements' by next to nothing, and Bi's in Bi₂Se₃ by over half.", "The gradients are those of the magnetic state, whose order, uneven filling of the orbitals or slight distortion can give a site a gradient or an asymmetry that the structure's symmetry forbids. Where it makes a site's atoms differ, the largest is given. An NQR line leaves out the hyperfine field of that order, which would split it.", "The remaining notes are on the crystal's structure and ground state.", "A partly filled 5f shell has several states in r²SCAN, and a calculation can end in one that is up to 0.1 eV per atom above the lowest, with another gap and another ranking of the magnetic orders.", "r²SCAN puts the filled 5f levels of plutonium too high and the empty ones too low, so the real gap may be much wider than r²SCAN's.", "r²SCAN can choose the wrong magnetic order, or give one to a crystal that really has none."], "caution": "The crystal's structure or ground state is in some doubt; see the notes after the results.", "values": {"sites": {"Na": {"Vzz_1e21_V_per_m2": 0.51, "asymmetry": 0.44, "isotope": "23Na", "quadrupole_coupling_size_MHz": 1.28, "highest_NQR_line_MHz": 0.663}, "Cu": {"Vzz_1e21_V_per_m2": 0.85, "asymmetry": 0.78, "Vzz_axis": "at 15° to its shortest bond (to S)", "isotope": "63Cu", "quadrupole_coupling_size_MHz": 4.54, "highest_NQR_line_MHz": 2.49}, "Pu": {"Vzz_1e21_V_per_m2": null}, "S1": {"Vzz_1e21_V_per_m2": -4.75, "asymmetry": 0.06, "isotope": "33S", "quadrupole_coupling_size_MHz": 7.98, "highest_NQR_line_MHz": 3.99}, "S2": {"Vzz_1e21_V_per_m2": 3.69, "asymmetry": 0.35, "isotope": "33S", "quadrupole_coupling_size_MHz": 6.18, "highest_NQR_line_MHz": 3.16}}}, "structure": {"cell": {"a": 14.076, "b": 3.864, "c": 7.208, "beta": 114.01}, "sites": [["Na", "4i", 0.135, 0, 0.5635], ["Cu", "4i", 0.3173, 0, 0.0142], ["Pu", "2a", 0, 0, 0], ["S", "4i", 0.2095, 0, 0.1956], ["S", "4i", 0.4869, 0, 0.2515]], "relaxed_in": "r²SCAN", "starting_structure": "a calculated one from the Alexandria database"}, "ground_state": {"method": "r²SCAN", "program": "dft", "energy_above_hull_meV_per_atom": 0, "magnetic_order": "antiferromagnetic"}, "notes_on_the_results": {"notes": ["In 10²¹ V/m², Vzz comes out as −13.9 (asymmetry 0.70) at Pu. That isn't given as a value, since the f shell may be partly filled, and this calculation can't be relied on for which of its orbitals are filled.", "By Löwdin's projections, Cu's d orbitals hold 9.76 electrons, and dxy + dx²−y² − (dxz + dyz)/2 − dz² is +0.03, with z along the axis of Vzz. These counts move charge from anions to cations, so they compare only between sites with like neighbours, and to about 0.03 electron. A positive imbalance makes Vzz more positive, but uneven p orbitals, which aren't counted, often outweigh it.", "The remaining notes are on the crystal's structure and ground state.", "The ground state's moments on plutonium are the spins alone, without the orbital moments that spin–orbit coupling brings. The real moments on plutonium, and their order, may be quite different, or they may vanish."]}, "run_times": {"this_property": ["r²SCAN single point with electric field gradients (18 atoms, 120 k-points, spin-polarised): 72 s on 16 vCPUs (Intel Xeon).", "r²SCAN single point (18 atoms, 120 k-points, spin-polarised): 93 s on 16 vCPUs (Intel Xeon).", "Together these used 44 vCPU-minutes."]}}